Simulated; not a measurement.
{"formula": "Pb2Y2O7", "space_group": "Fd-3m", "property": "relaxed structure and formation energy", "method": {"name": "r²SCAN", "program": "dft", "known_error": "On oxides and halides in our tests, it missed measured formation enthalpies by 0.07 eV per atom and volumes by 1% on average. Its competing phases and elements may have used any of our builds. Put on one zero, their energies agreed within 0.13 meV per atom in nine of ten, but about one magnetic run in fifty ended in another state."}, "notes": ["A learned potential took the relaxation's first steps, and DFT finished it. No distortion of lower symmetry was looked for, except any that an order of spins or orbitals brings, so the crystal may be unstable against one.", "The values with spin–orbit coupling rest on a further run, with no atom moved. All the others leave it out. In our tests on four compounds of Pb, formation energies lay 0.12 eV per atom below measured enthalpies on average without the coupling, and 0.03 below with it.", "The hull is built from a list of measured and predicted phases of these elements, in the same method. Most of those were relaxed by a learned potential and then loosely by DFT, which in a few left the potential's cell as it was.", "In our tests the cohesive energies of 22 transition metals missed by 0.4 eV per atom on average, and a compound carries its elements' errors in proportion.", "Without spin–orbit coupling, which lowers free atoms of Tl, Pb, Bi and Po, the cohesive energy is too high.", "A label such as O1 counts that element's sites, in the structure's order.", "The formation energy is relative to fcc Pb, hcp Y (ferromagnetic in r²SCAN, unlike the real metal; the moments lower that metal by about 40 meV per Y atom) and O₂ molecules.", "The relaxed crystal is itself among the listed phases, one from the Materials Project.", "The gap in r²SCAN is typically 20 to 30% too narrow, by our tests."], "structure": {"origin_choice": 2, "cell": {"a": 10.664}, "sites": [["Pb", "16c", 0, 0, 0], ["Y", "16d", 0.5, 0.5, 0.5], ["O", "8b", 0.375, 0.375, 0.375], ["O", "48f", 0.3477, 0.125, 0.125]], "relaxed_in": "r²SCAN", "before_relaxation": {"source": "a calculated one from the Materials Project", "space_group": "Fd-3m", "origin_choice": 2, "cell": {"a": 10.672}, "sites": [["Pb", "16c", 0, 0, 0], ["Y", "16d", 0.5, 0.5, 0.5], ["O", "8b", 0.375, 0.375, 0.375], ["O", "48f", 0.348, 0.125, 0.125]]}}, "values": {"formation_energy_eV_per_atom": -2.32, "energy_above_hull_meV_per_atom": 0, "cohesive_energy_eV_per_atom": 5.39, "band_gap_eV": 1.52, "gap_is_direct": true, "least_direct_gap_eV": 1.52, "density_g_per_cm3": 7.71, "volume_Å3_per_atom": 13.78, "magnetic_order": "none", "formation_energy_with_spin_orbit_eV_per_atom": -2.276, "band_gap_with_spin_orbit_eV": 1.49, "least_direct_gap_with_spin_orbit_eV": 1.49, "dimensions_of_bonding": 3, "is_polar": false, "nearest_neighbours_Å": {"Pb–O": 2.15, "Y–O": 2.31}, "neighbours": {"Pb": "6 O at 2.15 Å [PbO₆ octahedron, angles 78 to 102°]", "Y": "8 O (2 at 2.31 and 6 at 2.49 Å) [YO₈ cube]", "O1": "4 Y at 2.31 Å", "O2": "2 Pb at 2.15 Å (122° apart) and 2 Y at 2.49 Å"}, "shortest_distances_of_other_pairs_Å": {"Pb–Pb": 3.77, "Pb–Y": 3.77, "Y–Y": 3.77}, "lowest_mixture_of_other_formulas": [{"formula": "PbO2", "space_group": "P4_2/mnm", "share_of_atoms": 0.545, "formation_energy_eV_per_atom": -0.964, "structure_is_from": "the Materials Project"}, {"formula": "Y2O3", "space_group": "Ia-3", "share_of_atoms": 0.455, "formation_energy_eV_per_atom": -3.871, "structure_is_from": "the Materials Project"}], "energy_above_that_mixture_meV_per_atom": -35}, "notes_on_the_results": {"notes": ["Through its 6 O, Pb shares edges with 6 Y, and corners with 6 Pb (Pb–O–Pb 122°). Through its 8 O, Y shares edges with 6 Pb and 6 Y.", "Learned potentials relaxed some other structures of this formula and put them higher, and DFT didn't calculate them. The nearest are in space groups P2_1/c and C2/m, and are estimated to lie about 140 and 145 meV per atom higher.", "No moments survive from a start with parallel spins.", "The band gap is direct, at Γ."]}, "run_times": {"relaxation_and_ground_state": ["The learned potential PET-MAD, first guess at the structure, which DFT may not use (22 atoms): 9 s on 4 vCPUs (AMD EPYC).", "r²SCAN single point, 2 runs (22 atoms, 3×3×3 k-mesh): 8 s and 11 s (spin-polarised) on 4 vCPUs (Intel Xeon).", "r²SCAN single point (22 atoms, 5×5×5 k-mesh): 5 s on 16 vCPUs (AMD EPYC).", "r²SCAN relaxation (22 atoms, 3×3×3 k-mesh, 5 steps): 7 s on 4 vCPUs (Intel Xeon 6975P-C).", "r²SCAN single point with band energies, 2 runs (22 atoms, 3×3×3 k-mesh): 8 s (bands at 2 k-points) and 9 s (bands at 20 k-points) on 4 vCPUs (Intel Xeon 6975P-C).", "r²SCAN+SOC single point with band energies (22 atoms, 3×3×3 k-mesh, bands at 5 k-points): 24 s on 4 vCPUs (Intel Xeon).", "Together these used 6.4 vCPU-minutes."]}}